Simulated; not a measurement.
{"material": "amorphous Ni₅₀B₃₀Ta₂₀", "nominal_atomic_percent": {"B": 30.0, "Ni": 50.0, "Ta": 20.0}, "how_its_cells_were_made": "The learned potential PET-MAD-S 1.6 cooled 6 melts of about 100 atoms (starting temperature 3900 to 4200 K) at 110 to 120 K/ps, with its pressure corrected to DFT's, to 45% of their starting temperature, and then to 300 K in a few ps. VASP, in r²SCAN at one k-point, without spin, then relaxed each glass's atoms and volume at 0 K. So fast a quench leaves more disorder than a real glass has, and the composition may really crystallise or unmix.", "cell": "Number 6 of 6. One cell's values scatter about the glass's.", "atoms_in_the_cell": {"B": 30, "Ni": 50, "Ta": 20}, "structure": {"method": "A learned potential's quench, relaxed in r²SCAN by VASP.", "cubic_cell_side_angstrom": 10.192, "positions_angstrom": {"B": [[9.34, 7.34, 7.22], [3.74, 5.96, 3.4], [5.99, 2.46, 3.48], [2.1, 10.11, 2.11], [1.44, 5.55, 6.19], [10.13, 8.5, 6.15], [9.27, 0.78, 3.96], [3.54, 9.81, 6.11], [5.06, 2.87, 7.33], [5.46, 9.18, 6.46], [9.02, 4.39, 3.33], [0.14, 3.37, 2.69], [0.31, 6.91, 5.61], [9.08, 1.49, 0.19], [4.53, 8.45, 0.81], [0.13, 1.0, 7.58], [4.34, 6.3, 7.89], [6.98, 9.87, 5.78], [1.39, 3.1, 3.97], [7.35, 7.47, 0.82], [3.94, 5.57, 1.73], [1.66, 1.99, 7.54], [5.33, 5.21, 0.8], [6.85, 5.44, 5.96], [6.51, 0.27, 8.73], [1.99, 3.34, 10.16], [8.43, 4.73, 8.74], [1.41, 7.47, 0.14], [0.52, 8.76, 9.58], [6.01, 3.62, 0.5]], "Ni": [[7.44, 8.91, 7.53], [1.22, 5.32, 9.96], [5.44, 1.98, 1.62], [5.08, 4.83, 6.64], [8.48, 0.98, 8.51], [5.65, 2.28, 9.12], [8.99, 0.32, 1.94], [3.09, 1.97, 8.92], [4.14, 10.02, 2.14], [0.61, 9.09, 1.29], [9.64, 2.73, 4.39], [5.04, 4.23, 2.78], [3.32, 6.42, 6.2], [2.01, 8.48, 5.74], [7.78, 9.63, 3.91], [6.68, 1.42, 6.98], [7.21, 5.51, 0.05], [0.53, 6.62, 1.82], [5.77, 7.16, 6.62], [0.02, 5.39, 7.78], [2.6, 1.57, 0.97], [5.31, 4.73, 8.97], [9.65, 6.29, 3.82], [1.85, 6.46, 4.24], [7.5, 1.64, 4.7], [8.47, 9.16, 10.11], [7.84, 3.19, 9.85], [3.34, 2.01, 6.36], [8.99, 10.17, 5.94], [5.34, 7.0, 1.96], [3.86, 8.33, 7.63], [0.59, 0.62, 9.56], [2.72, 9.93, 4.02], [9.87, 9.21, 7.95], [8.7, 8.02, 2.26], [7.21, 0.98, 0.36], [3.86, 3.75, 0.55], [0.9, 1.27, 2.95], [2.09, 10.14, 7.6], [0.43, 2.48, 0.96], [5.68, 5.95, 4.4], [1.08, 3.49, 6.18], [5.3, 2.92, 5.27], [5.09, 0.07, 10.11], [7.15, 4.01, 4.33], [9.42, 4.6, 1.23], [7.18, 3.8, 7.32], [4.64, 0.42, 7.72], [7.76, 6.23, 7.69], [9.03, 2.31, 6.61]], "Ta": [[9.08, 4.79, 5.72], [3.57, 6.54, 9.96], [2.79, 9.43, 9.93], [7.52, 5.87, 2.55], [1.1, 1.03, 5.43], [7.98, 7.58, 5.24], [0.26, 8.85, 3.84], [9.3, 6.86, 9.8], [2.7, 4.35, 8.03], [10.19, 3.11, 8.78], [2.72, 7.73, 2.18], [8.0, 2.59, 2.22], [1.99, 4.57, 2.19], [6.53, 9.35, 1.9], [4.39, 8.03, 4.55], [5.24, 0.48, 4.66], [1.55, 7.34, 7.96], [3.46, 2.09, 3.26], [3.21, 4.31, 4.98], [5.97, 7.85, 9.24]]}}, "density": {"method": "The volume that VASP's r²SCAN gave after the learned potential's quench.", "known_error": "Against 31 measured amorphous metals it was 3% high on average, and its root-mean-square error in a change was 9%.", "g_per_cm3": 10.8}, "resistivity": {"method": "Calculated by the Kubo–Greenwood formula, in r²SCAN without spin, by our plane-wave PAW DFT code, at 500 eV on a shifted 3×3×3 mesh. The formula's delta function is broadened to a half-width of 0.1 eV at 1/e of its height. The conductivity is averaged over the axes. The structure is VASP's relaxed one, with no thermal motion, so the temperature enters only by the Fermi function. Spin–orbit coupling, localisation beyond the cell, and a real sample's impurities, voids and surfaces are left out.", "known_error": "It narrowly missed our bar on 93 measured amorphous metals with under 40% of Mn, Fe and Co. It was about 10% low on average, and the root-mean-square error of the logarithm was 26% (32% among films), against 53% for one constant. By a split made afterwards, the 71 that are based on transition metals give 21% against 28%, with 83% of clearly different pairs in the right order, where our bar is 85%. All ten that measure over 300 µΩ cm came out at 0.4 to 0.7 of that. Only one of the 93 held nitrogen, and none was a boride or phosphide of an early transition metal.", "at_300_k_microohm_cm": 160.0, "at_other_broadenings_microohm_cm": {"0.05 eV": 168.0, "0.2 eV": 166.0, "0.4 eV": 169.0}, "notes_on_the_results": {"cautions": ["Among the checked alloys that were calculated at 100 to 200 µΩ cm, one constant did as well as this method (22%), so a small difference from another such alloy may not be real."]}}, "density_of_states": {"method": "Our sums over the same levels, in r²SCAN without spin, by our plane-wave PAW DFT code, each broadened by exp(−x²/s²) with s = 0.15 eV, and counting both spins.", "known_error": "It wasn't checked against measurements. A measured Sommerfeld coefficient is larger than the bare one, by the electrons' coupling to vibrations and spins.", "at_the_fermi_level_per_ev_and_atom": 0.58}, "run_times": ["r²SCAN ground state and Kubo–Greenwood sums in our DFT code (100 atoms): 155 s on 16 vCPUs (AMD EPYC)."]}